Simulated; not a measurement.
{"formula": "NbFe4Al", "space_group": "F-43m", "property": "Bader charges", "method": {"name": "r²SCAN, with Bader's analysis of the density", "program": "our DFT code", "known_error": "In our tests on over 100 crystals, our DFT code's and VASP's mean charges of an element differed by 0.01 e in the median, and by about 0.3 e at most, in perchlorates, where our DFT code's match a calculation with all the electrons."}, "notes": ["A Bader charge is not an oxidation state: in a salt it's usually smaller, and in an alloy it also counts how the atoms share the space.", "Our own script averages the atoms' charges, and gives any maximum of the density on a bond between two like atoms of a non-metal or metalloid to those atoms.", "Electrons between the atoms, as in an electride, count as an atom's unless the density has a maximum there.", "The remaining notes are on the crystal's structure and ground state.", "r²SCAN puts the magnetic metals Cr, Fe and Co too low in energy beside many of their compounds, so one that has been made can seem unstable, most of all where that element is among its competing phases.", "r²SCAN can give a metal moments that are too large, or that the real one lacks, and can choose the wrong order."], "values": {"mean_charges_e": {"Nb": 0.9, "Fe": -0.47, "Al": 1.0}, "mean_basin_volumes_Å3": {"Nb": 14.9, "Fe": 13.2, "Al": 10.4}}, "structure": {"cell": {"a": 6.792}, "sites": [["Nb", "4a", 0, 0, 0], ["Fe", "16e", 0.6244, 0.6244, 0.6244], ["Al", "4c", 0.25, 0.25, 0.25]], "relaxed_in": "r²SCAN", "starting_structure": "a calculated one from the Alexandria database"}, "ground_state": {"method": "r²SCAN", "program": "our DFT code", "energy_above_hull_meV_per_atom": 35, "magnetic_order": "ferrimagnetic"}, "run_times": {"this_property": ["Our DFT code, r²SCAN single point with Bader charges (6 atoms, 10×10×10 k-mesh, spin-polarised): 40 s on 4 vCPUs (AMD EPYC)."]}}